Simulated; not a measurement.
{"formula": "NaNiF3", "space_group": "Pnma", "property": "lattice thermal conductivity", "of": {"temperature_K": 600}, "method": {"name": "the phonons' Boltzmann equation with three-phonon, four-phonon and isotope scattering but none by spins, and wave-like tunnelling between branches, on forces from r²SCAN+U", "program": "The DFT code, phono3py 4.13 and FourPhonon 1.3, with our own scripts for the force constants", "known_error": "In our tests near 300 K, some in PBEsol, crystals that were too anharmonic for this method or had imaginary modes came out at 0.3 to 4 times the measured value."}, "notes": ["The forces are those of the antiferromagnetic state that was calculated, at 0 K. Heat that the spins carry is left out, and so is their scattering of phonons. That scattering would lower the lattice's part, above all where the spins are disordered. In our test at 300 K, MnF₂, MnO and MnTe, and NiO and Fe₂O₃ with a U, came out at 0.7 to 1.4 times their measured conductivities, but Cr₂O₃ at 3.4 times.", "An element's sites are numbered in the order in which the structure lists them.", "Wavevectors q are in the reciprocal axes of the conventional cell.", "The remaining notes are on the crystal's structure and ground state.", "In our tests on five chlorides and bromides, the gap in r²SCAN with a U was up to 1.5 eV too narrow. We have tested no fluoride, whose gap may be several eV too narrow.", "r²SCAN+U can choose the wrong magnetic order, or give one to a crystal that really has none."], "caution": "Some of these results are doubtful; see the notes after them.", "values": {"conductivity_W_per_m_K": null}, "structure": {"cell": {"a": 5.539, "b": 7.652, "c": 5.325}, "sites": [["Na", "4c", 0.0622, 0.25, 0.4819], ["Ni", "4a", 0, 0, 0], ["F", "4c", 0.4633, 0.25, 0.6073], ["F", "8d", 0.1997, 0.5557, 0.6954]], "relaxed_in": "r²SCAN+U (U = 2.4 eV on Ni)", "starting_structure": "a measured one from the Crystallography Open Database"}, "ground_state": {"method": "r²SCAN+U", "program": "dft", "energy_above_hull_meV_per_atom": 0, "magnetic_order": "antiferromagnetic"}, "notes_on_the_results": {"notes": ["The conductivity isn't settled, since in displacements as large as thermal motion's at 600 K the cubic forces are 33.3% of the harmonic ones, and we trust force constants of the lattice at rest only up to 30%. The fitted force constants give no imaginary phonon.", "Its phonons' widths are on average 9.3% of their frequencies, where we trust this perturbation theory only up to 8%. Without four-phonon scattering, whose calculated rates are unsure once they are so high, the mean width would be 4.6%. The solution itself came to 2.02 W/(m K), as a mean over directions. That and the figures below may be far off, and count as no values. In our tests, crystals that were too anharmonic mostly came out at 0.4 to 0.9 times their measured conductivities, but CuI at 4 times. The force constants were fitted to the forces in 70 randomly displaced supercells, with Born charges found by perturbation theory with PBEsol+U, on the crystal as relaxed in that, with a U of 6.2 eV on Ni.", "By direction, the solution came to 2.02 W/(m K) along a, 2.05 along b and 2.00 along c.", "The heat capacity is 3.53 MJ/(m³ K). In displacements as large as classical thermal motion's, the cubic forces are 33% of the harmonic ones. The strongest bonds set that figure, which says little of a loosely held atom. Over all the modes, most of which carry little heat, the phonons' widths are on average 9.3% of their frequencies, and would be 4.6% without four-phonon scattering. Four-phonon collisions make 29% of the scattering of those that carry the heat.", "Half of the heat is carried by phonons below 66 cm⁻¹, and nine tenths below 311, in a spectrum that reaches 530. Half is carried by free paths of over 6.2 nm, in modes that hold 0.79% of the heat capacity. Half is carried by phonons that are faster than 2.7 km/s, and half by those that live longer than 2.0 ps. These medians follow whichever modes still carry the heat, so more scattering can raise them.", "By frequency, in steps of 50 cm⁻¹ from zero, the shares of the heat are 30, 40, 6, 5, 5, 2, 3 and 3%, with 5% above 400. By branch, counted from the lowest at each wavevector, the first 6 carry 28, 22, 19, 3, 1 and 0%, and the other 54 together 26%.", "These are the 8 modes with the largest shares of the heat on this mesh of 315 wavevectors, each with its number of equivalent wavevectors, its frequency, speed and lifetime, and their joint share: branch 1 at q = (0, 0, 1/9), ×2, 19 cm⁻¹, 2.7 km/s, 32 ps, 3.3%; branch 1 at q = (0, 1/5, 0), ×2, 25 cm⁻¹, 2.8 km/s, 18 ps, 2.7%; branch 3 at q = (1/7, 0, 0), ×2, 52 cm⁻¹, 6.0 km/s, 3.7 ps, 2.5%; branch 1 at q = (0, 1/5, 1/9), ×4, 36 cm⁻¹, 3.1 km/s, 8.2 ps, 2.4%; branch 3 at q = (0, 1/5, 0), ×2, 51 cm⁻¹, 5.7 km/s, 3.8 ps, 2.4%; branch 3 at q = (0, 0, 1/9), ×2, 37 cm⁻¹, 5.3 km/s, 6.1 ps, 2.4%; branch 3 at q = (1/7, 1/5, 1/9), ×8, 79 cm⁻¹, 5.2 km/s, 1.5 ps, 2.2%; branch 3 at q = (1/7, 1/5, 0), ×4, 70 cm⁻¹, 5.5 km/s, 2.2 ps, 2.1%. The modes nearest Γ also stand for the longer waves that the mesh misses, so their shares, and those of the lowest frequencies, depend on the mesh. The four-phonon rates are sampled at random, so the lifetime and share of a mode that is scattered mostly that way can be far off.", "It would be 32% higher without four-phonon scattering, the same with one isotope of each element, and the same by relaxation times, which treat every collision as resisting the flow. Tunnelling between modes gives 39% of it, or 0.79 W/(m K), which is left out of the shares of the heat above. Our own correction for the longest sound waves, which phono3py's mesh samples poorly, gives 9% of the conductivity. In grains of 100 nm, whose walls scatter every phonon, it is 1.88 W/(m K), or 93% as much. That includes 0.79 W/(m K) of tunnelling, which was calculated again with the walls' scattering added to the modes' widths. Of the heat in those grains, tunnelling aside, half is carried below 70 cm⁻¹ and nine tenths below 331, and the lowest three branches carry 65%. With tunnelling, the conductivity within such a grain is 1.90 W/(m K) along a, 1.91 along b and 1.83 along c. Tunnelling isn't calculated again for the mean values without four-phonon scattering and with one isotope of each element, but is held at 0.79 W/(m K).", "By the fitted force constants, the lowest optical mode at Γ is 87 cm⁻¹, with 44% of its kinetic energy on F (42% on F2), 36% on Ni and 20% on Na; and the lowest mode of the waves that double the cell, at q = (0, 1/2, 0), is 59 cm⁻¹, moving the atoms mostly along c, with 42% of its kinetic energy on F (31% on F2 and 11% on F1), 41% on Ni and 17% on Na. A mode can be low because its atoms are heavy, so these shares needn't show which atom is held most loosely.", "At 600 K its phonons are strongly damped. Heat then also shifts their frequencies, which is left out, and can change the value by a third or more.", "A separate calculation of its harmonic spectrum, by frozen waves, found no imaginary mode at its own wavevectors."]}, "run_times": {"this_property": ["Drawing of randomly displaced supercells: 2 s on 4 vCPUs (Intel Xeon).", "r²SCAN+U single point, 74 runs (spin-polarised): from 12 s (60 atoms, 6 k-points) to 51 s (100 atoms, 2×2×2 k-mesh) on 16 vCPUs (AMD EPYC), summing to 31 min.", "PBEsol+U single point (20 atoms, 36 k-points, spin-polarised): 13 s on 4 vCPUs (AMD EPYC).", "PBEsol+U single point (20 atoms, 180 k-points, spin-polarised): 15 s on 16 vCPUs (AMD EPYC).", "PBEsol+U relaxation (20 atoms, 36 k-points, spin-polarised, 5 steps): 12 s on 16 vCPUs (AMD EPYC).", "PBEsol+U single point with band energies, 3 runs (20 atoms, 180 k-points, spin-polarised): from 14 s (bands at 9 k-points) to 22 s (bands at 100 k-points) on 16 vCPUs (AMD EPYC), summing to 52 s.", "PBEsol+U DFPT permittivity and Born charges with their ground state (20 atoms, 36 k-points, further k-points of its own for the field's response, spin-polarised): 29 s on 16 vCPUs (AMD EPYC).", "phono3py and FourPhonon, phonon Boltzmann transport with three-phonon scattering and randomly sampled four-phonon processes, after a fit of force constants to given forces (20 atoms, 315 three-phonon q-points): 4.7 min on 16 vCPUs (Intel Xeon).", "Together these used 10 vCPU-hours."]}}